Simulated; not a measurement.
{"subject": "Zn₂SnO₄ with Ce on 6.25% of the Sn sites (7.7×10²⁰ cm⁻³)", "series": ["Dopants on 6.25% of the Sn sites of Zn₂SnO₄ (7.7×10²⁰ cm⁻³)", "Ce on Sn in Zn₂SnO₄"], "host": {"name": "Zn₂SnO₄", "space_group": "P4_122", "conventional_vectors_ang": {"a": [6.133, 0.0, 0.0], "b": [0.0, 6.133, 0.0], "c": [0.0, 0.0, 8.615]}, "about": "Its lattice was relaxed beforehand in our DFT code, with r²SCAN. It's an inverse spinel with its octahedral Zn and Sn ordered.", "conduction_edge_at": "Γ", "valence_edge_at": "0.56 of the way from Γ to Z"}, "cell": {"about": "One neutral dopant in a periodic cell with the undoped lattice, so the dopants form an ordered array, all of them substitutional, with no pairs, clusters or compensating defects. It doesn't show whether so much can be dissolved, or how much of it would be active in a real sample. In particular, one neutral dopant can't form a negative DX centre by taking another's electron.", "formula": "Zn32Sn15O64Ce", "nearest_dopants_apart_ang": 12.2, "vectors_ang": [[6.133, 6.133, 8.615], [6.133, -6.133, -8.615], [-6.133, 6.133, -8.615]]}, "structure": {"method": "r²SCAN in VASP 6.6.1 (our patched build), on a k-mesh of 3×3×3, through Γ, with our own optimiser. PBEsol first relaxed 6 starts with no symmetry in a cell of 56 atoms: the dopant on its site, with its neighbours moved out or in, with a bond broken in either of two ways, and shaken. r²SCAN then relaxed the lowest few there, each with the symmetry that it nearly had, and the best once more with no symmetry and a bond stretched. The lowest, and up to three others that might be lower at this concentration, were then relaxed in this cell. A form with less symmetry is taken only if it's lower by about 0.03 eV. In r²SCAN, a dopant whose valence differs from the replaced atom's began with a moment, and unless one is given lost it, or was lower without it. A hybrid's own relaxation, which wasn't run, might trap a carrier that this leaves free.", "site": "Sn site, beside 6 O", "point_group": "2", "keeps_the_site's_symmetry": true, "dopant's_move_ang": 0.14, "bonds_ang": ["O 2.154", "O 2.154", "O 2.246", "O 2.246", "O 2.315", "O 2.315"], "the_replaced_atom's_bonds_ang": ["O 2.035", "O 2.035", "O 2.080", "O 2.080", "O 2.112", "O 2.112"], "atoms_near_the_dopant_ang": ["Ce 0.000 0.000 0.000", "O 1.658 -1.372 0.091", "O -1.658 -1.372 -0.091", "O 0.191 0.285 2.220", "O -0.191 0.285 -2.220", "O 1.585 1.684 0.112", "O -1.585 1.684 -0.112", "Zn -3.092 0.105 -0.019", "Zn 3.092 0.105 0.019", "Zn 1.750 -1.287 2.211", "Zn -1.750 -1.287 -2.211", "Sn 1.656 1.790 2.176", "Sn -1.656 1.790 -2.176", "Zn -1.553 -2.929 1.102", "Zn 1.553 -2.929 -1.102", "Zn -1.509 0.272 3.270", "Zn 1.509 0.272 -3.270", "O 0.128 -2.859 2.227", "O -0.128 -2.859 -2.227", "O 3.031 0.283 2.116", "O -3.030 0.283 -2.116", "O 3.105 0.274 -2.095", "O -3.105 0.274 2.095", "Zn -1.520 3.287 1.071", "Zn 1.520 3.287 -1.071", "O 0.139 3.262 2.238", "O -0.139 3.262 -2.238"]}, "lattice_strain": {"method": "r²SCAN in VASP 6.6.1 (our patched build): the doped cell's stress, less the undoped cell's and corrected for the plane waves' cutoff and the forces left on its atoms, over the host's stiffness. This is the strain that would free the cell, to first order, averaged over the dopant's orientations. It includes the free carriers' own effect. The bands below are at the undoped lattice, and the gap's further change is the undoped host's under this strain, in r²SCAN.", "known_error": "Against measured lattices, for 17 dopants in Si, Ge, diamond, GaAs, GaSb and two oxides, the median error in the strain over the dopants' density was 0.25 Å³, or 9%, with every sign right, which passed our check. In those oxides, Nb's in SrTiO₃ was 1% too large, and Sn's in In₂O₃ 37% too small. It has no layered host.", "mean_linear_strain_percent": 0.203, "by_axis_percent": {"across c": 0.191, "along c": 0.228}, "linear_strain_over_the_dopants'_density_ang3": 2.63, "gap's_further_change_eV": -0.026}, "bands": {"method": "Each method is a self-consistent run in VASP 6.6.1 (our patched build) on the structure above, with a Gaussian smearing of 0.08 eV and no spin–orbit coupling. Our own script unfolds its orbitals by projecting them on the host's Bloch states. A doped cell's band edge is where most of the weight of the host's edge state has gone, so the dopant's own states may lie in the gap beyond it. Where the dopant splits degenerate states, an edge or valley is the mean of those that fold onto one k-point of the cell. Changes are from the same cell with no dopant, and an edge's own shift is against the mean potential at the cores of the host's atoms beyond the dopant's neighbours. A share on an atom is that of the weight within all the atoms' spheres. Carriers count as free where over half of their orbital (or 35%, if that gives a whole number of them) lies on the host's few states nearest the edge, or nearly all on its nearest dozen, and the edge itself holds some. Two filled orbitals that share one such state evenly count as one. The plane waves reach 430 eV, with the PAW files Ce_GW, O_GW, Sn_d and Zn_GW. The array folds host states near the conduction edge onto each other, and the dopant's self-consistent potential mixes them. The scattering potential is the root-mean-square matrix element between those that first become nearly level, about 1.11 eV from the edge and 0.63 Å⁻¹ apart, times the cell's volume. Where a second band is nearly level at the same wavevector, the mean includes the element with it too, which may be zero by symmetry. In the Born approximation the rate of scattering between them goes as its square. It isn't a mobility, and says nothing of scattering between other states. It's left out where the dopant mixes them strongly with further levels. Levels are from the doped cell's valence edge, and their ranges are over the k-points that were run. The dopant's own are the states with over a quarter of their weight on it, within the energies that were looked at.", "known_error": "It missed our check on the differences between one host's dopants. In our tests on F in ZnO and Al in Si, a cutoff of 620 eV with finer grids moved the meta-GGAs' change of gap, Fermi level and mass by at most 1%. For Al in 54 atoms of Si, a finer k-mesh moved HSE06's by 3%, 1% and under 1%. The array's shape matters. For 147 dopants in two shapes of cell, scaled to one concentration, r²SCAN's change of gap differed by a median of 0.012 eV (28% of it), and for one in ten by over 0.04 eV, or more than its own size.", "r²SCAN, a meta-GGA": {"k_mesh": "3×3×3, through Γ", "spin": "It was run without spin.", "outcome": "It gives no free carriers.", "undoped_gap_eV": 2.006, "gap_change_eV": 0.099, "conduction_edge": {"shift_eV": 0.101, "weight_kept_percent": 94, "on_the_dopant_percent": 0.7}, "valence_edge": {"shift_eV": 0.002, "weight_kept_percent": 98, "on_the_dopant_percent": 0.6}, "gap_between_the_cell's_filled_and_empty_bands_at_the_k_points_run_eV": 2.08, "dopant's_own_levels": [{"shell": "f", "lies": "in the conduction band", "mean_eV": 2.24, "range_eV": [2.24, 2.24], "filled_percent": 0, "on_the_dopant_percent": 99}, {"shell": "f", "lies": "in the conduction band", "mean_eV": 2.74, "range_eV": [2.53, 3.03], "filled_percent": 0, "on_the_dopant_percent": 92}], "energies_looked_at_eV": [-1.2, 5.6]}, "TASK, a meta-GGA made for band gaps": {"k_mesh": "3×3×3, through Γ", "spin": "It was run without spin.", "outcome": "It gives no free carriers.", "undoped_gap_eV": 2.894, "gap_change_eV": 0.096, "conduction_edge": {"shift_eV": 0.098, "weight_kept_percent": 90, "on_the_dopant_percent": 3.9}, "valence_edge": {"shift_eV": 0.002, "weight_kept_percent": 98, "on_the_dopant_percent": 0.6}, "gap_between_the_cell's_filled_and_empty_bands_at_the_k_points_run_eV": 2.405, "conduction_band_at_the_level_that_one_electron_for_each_dopant_would_reach": {"slope_over_the_undoped_band's": 0.99, "with_only_the_seven_nearest_put_down_to_the_array": 0.98, "with_the_array's_own_slowing": 0.95, "weight_kept_percent": 91, "on_the_dopant_percent": 2.2, "mostly_in_its_shell": "f", "on_the_replaced_atom_when_undoped_percent": 1.5}, "scattering_potential_for_electrons_eV_ang3": 62.0, "impurity_bands_in_the_gap": [{"mean_eV": 2.43, "range_eV": [2.43, 2.43], "filled_percent": 0, "on_the_dopant_percent": 100, "on_its_neighbours_percent": 0, "can_hold_electrons": 2}, {"mean_eV": 2.73, "range_eV": [2.71, 2.74], "filled_percent": 0, "on_the_dopant_percent": 97, "on_its_neighbours_percent": 2, "can_hold_electrons": 6}], "dopant's_own_levels": [{"shell": "f", "lies": "in the gap", "mean_eV": 2.43, "range_eV": [2.43, 2.43], "filled_percent": 0, "on_the_dopant_percent": 100}, {"shell": "f", "lies": "in the gap", "mean_eV": 2.73, "range_eV": [2.71, 2.74], "filled_percent": 0, "on_the_dopant_percent": 97}, {"shell": "f", "lies": "in the conduction band", "mean_eV": 3.15, "range_eV": [3.04, 3.24], "filled_percent": 0, "on_the_dopant_percent": 91}], "energies_looked_at_eV": [-1.2, 6.5], "notes": ["The cell's own gap is narrower than that between these edges, since other states lie between them."]}, "LAK, a meta-GGA made for gaps and bonding": {"k_mesh": "3×3×3, through Γ", "spin": "It was run without spin.", "outcome": "It gives no free carriers.", "undoped_gap_eV": 2.267, "gap_change_eV": 0.098, "conduction_edge": {"shift_eV": 0.1, "weight_kept_percent": 94, "on_the_dopant_percent": 0.8}, "valence_edge": {"shift_eV": 0.002, "weight_kept_percent": 98, "on_the_dopant_percent": 0.6}, "gap_between_the_cell's_filled_and_empty_bands_at_the_k_points_run_eV": 2.265, "scattering_potential_for_electrons_eV_ang3": 38.0, "impurity_bands_in_the_gap": [{"mean_eV": 2.29, "range_eV": [2.29, 2.29], "filled_percent": 0, "on_the_dopant_percent": 100, "on_its_neighbours_percent": 0, "can_hold_electrons": 2}], "dopant's_own_levels": [{"shell": "f", "lies": "in the gap", "mean_eV": 2.29, "range_eV": [2.29, 2.29], "filled_percent": 0, "on_the_dopant_percent": 100}, {"shell": "f", "lies": "in the conduction band", "mean_eV": 2.88, "range_eV": [2.66, 3.19], "filled_percent": 0, "on_the_dopant_percent": 91}], "energies_looked_at_eV": [-1.2, 5.9], "notes": ["The cell's own gap is narrower than that between these edges, since other states lie between them."]}, "no_result": {"HSE06": "It wasn't run in this cell."}, "agreement": "The methods agree on the number of free carriers. At the undoped lattice the gap widens in r²SCAN, TASK and LAK."}, "run_times": ["PBEsol relaxation of a doped cell in VASP, 6 runs (56 atoms): 410 to 1,447 s each on 8 vCPUs (AMD EPYC, Intel Xeon).", "r²SCAN relaxation of a doped cell in VASP, 3 runs (56 to 112 atoms): 1,132 to 7,625 s each on 32 vCPUs (AMD EPYC, Intel Xeon).", "r²SCAN bands of the doped cell in VASP (112 atoms): 3,407 s on 32 vCPUs (AMD EPYC).", "r²SCAN bands of the undoped cell in VASP (112 atoms): 1,622 s on 32 vCPUs (AMD EPYC).", "TASK bands of the doped cell in VASP (112 atoms): 3,649 s on 32 vCPUs (AMD EPYC).", "TASK bands of the undoped cell in VASP (112 atoms): 1,733 s on 32 vCPUs (Intel Xeon).", "LAK bands of the doped cell in VASP (112 atoms): 2,802 s on 32 vCPUs (AMD EPYC).", "LAK bands of the undoped cell in VASP (112 atoms): 1,839 s on 32 vCPUs (AMD EPYC).", "r²SCAN stress of the doped cell in VASP (112 atoms): 5,659 s on 32 vCPUs (AMD EPYC).", "r²SCAN stress of the undoped cell in VASP (112 atoms): 1,840 s on 32 vCPUs (Intel Xeon)."]}